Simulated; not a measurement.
{"formula": "Cs2NaNdF6", "space_group": "Fm-3m", "property": "band gap", "method": {"name": "HSE06, without phonons or spin–orbit coupling", "program": "our DFT code"}, "notes": ["HSE06's band edges were sought on its k-mesh, at points where the ground state's bands lie at or near their edges, and where its own levels pointed to a narrower gap. So a place that symmetry doesn't fix is usually taken from those bands, and is only rough.", "Real 4f levels can lie within the gap, and absorb light below it.", "Coordinates of k are in the reciprocal axes of the conventional cell.", "The remaining notes are on the crystal's structure and ground state.", "Nd is calculated as trivalent, with its 4f electrons held in the core, so their moment and levels are left out. Its PAW file is pslibrary's, regenerated with an added f projector that was set by agreement with VASP."], "values": {"band_gap_eV": 8.96, "gap_type": "indirect", "valence_top_at": "near k = (0.95, 0.19, 0.19)", "conduction_bottom_at": "Γ", "least_direct_gap_eV": 9.0, "least_direct_gap_at": "Γ"}, "structure": {"cell": {"a": 9.183}, "sites": [["Cs", "8c", 0.25, 0.25, 0.25], ["Na", "4a", 0, 0, 0], ["Nd", "4b", 0.5, 0.5, 0.5], ["F", "24e", 0.2519, 0, 0]], "relaxed_in": "r²SCAN", "starting_structure": "a calculated one from the Materials Project"}, "ground_state": {"method": "r²SCAN", "program": "our DFT code", "energy_above_hull_meV_per_atom": 15, "band_gap_eV": 7.78, "magnetic_order_without_4f_moments": "none"}, "notes_on_the_results": {"on_the_method": {"known_error": "In our tests on 19 halides to which it gave over 6 eV, HSE06 was 2 eV narrower than the measured gap on average."}}, "run_times": {"this_property": ["Our DFT code, HSE06 single point with band energies (10 atoms, 3×3×3 k-mesh, bands at 5 k-points): 33 s on 16 vCPUs (Intel Xeon)."]}}